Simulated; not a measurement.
{"formula": "Ag2PbO2", "space_group": "C2/c", "property": "lattice thermal conductivity", "of": {"temperature_K": 300}, "method": {"name": "the phonons' Boltzmann equation with three-phonon, four-phonon and isotope scattering, and wave-like tunnelling between branches, on forces from r²SCAN", "program": "The DFT code, phono3py 4.13 and FourPhonon 1.3, with our own scripts for the force constants", "known_error": "In our test of r²SCAN near 300 K on 44 crystals that are bonded in three dimensions, it lay typically 13% above single crystals' measured values and 50% above polycrystals', and one in ten was off by a factor of 2."}, "notes": ["The conductivity is a mean over directions, for the perfect lattice as it is at 0 K, whether or not that survives to this temperature.", "The force constants were fitted to the forces in 142 randomly displaced supercells, with Born charges found by perturbation theory with r²SCAN.", "The strongest bonds set the cubic forces' share, which says little of a loosely held atom.", "The carriers' medians are weighted by the heat that each mode carries, and that of the free path needn't be the product of the other two. These medians follow whichever modes still carry the heat, so more scattering can raise them.", "Branches are counted from the lowest at each wavevector.", "The phonons' mesh has 882 wavevectors, and a listed mode's share of the heat is that of all its equivalent wavevectors together. The modes nearest Γ also stand for the longer waves that the mesh misses, so their shares, and those of the lowest frequencies, depend on the mesh. The four-phonon rates are sampled at random, so the lifetime and share of a mode that is scattered mostly that way can be far off.", "Tunnelling between branches is in the conductivity, and is left out of the shares of the heat and of the medians.", "An element's sites are numbered in the order in which the structure lists them.", "Wavevectors q are in the reciprocal axes of the conventional cell.", "The vibrations are calculated without spin–orbit coupling, which can shift them with such heavy atoms.", "The remaining notes are on the crystal's structure and ground state.", "r²SCAN puts Cu's and Ag's filled d levels too high, so such a compound's gap is typically 0.8 to 1.5 eV too narrow, and can close."], "caution": "The crystal's structure or ground state is in some doubt; see the notes after the results.", "structure": {"cell": {"a": 9.174, "b": 8.901, "c": 6.084, "beta": 134.66}, "sites": [["Ag", "4a", 0, 0, 0], ["Ag", "4c", 0.25, 0.25, 0], ["Pb", "4e", 0, 0.3811, 0.25], ["O", "8f", 0.1915, 0.4451, 0.1209]], "relaxed_in": "r²SCAN", "starting_structure": "a measured one from the Crystallography Open Database"}, "values": {"conductivity_W_per_m_K": 2.4, "conductivity_by_axis_W_per_m_K": {"a": 2.6, "b": 1.7, "c": 2.4}, "principal_conductivities_W_per_m_K": [1.7, 2.4, 3.1], "isotopically_pure_conductivity_W_per_m_K": 2.4, "conductivity_in_100_nm_grains_W_per_m_K": 1.9, "conductivity_by_axis_within_one_100_nm_grain_W_per_m_K": {"a": 2.0, "b": 1.3, "c": 2.0}, "frequency_below_which_heat_is_carried_in_100_nm_grains_cm-1": {"50%": 45, "90%": 301}, "percent_of_heat_by_the_lowest_three_branches_in_100_nm_grains": 52, "lattice_thermal_diffusivity_mm2_per_s": 1.2, "isochoric_heat_capacity_MJ_per_m3_K": 2.07, "heat_carriers": {"median_free_path_nm": 12, "median_speed_km_per_s": 1.3, "median_lifetime_ps": 9.7, "percent_of_heat_capacity_that_carries_half_the_heat": 2.7}, "frequency_below_which_heat_is_carried_cm-1": {"50%": 36, "90%": 271}, "percent_of_heat_by_frequency_cm-1": {"0 to 50": 63, "50 to 100": 15, "100 to 150": 9, "150 to 200": 2, "200 to 250": 0, "250 to 300": 2, "300 to 350": 4, "over 350": 4}, "percent_of_heat_by_branch": {"1": 19, "2": 24, "3": 19, "4": 5, "5": 1, "6": 1, "7 to 30": 31}, "modes_that_carry_the_most_heat": [{"branch": 3, "at": "q = (1/7, 0, 0)", "equivalent_wavevectors": 2, "frequency_cm-1": 28, "speed_km_per_s": 3.5, "lifetime_ps": 37, "percent_of_heat": 2.3}, {"branch": 3, "at": "q = (1/7, 1/7, 0)", "equivalent_wavevectors": 4, "frequency_cm-1": 30, "speed_km_per_s": 3.3, "lifetime_ps": 25, "percent_of_heat": 2.2}, {"branch": 2, "at": "q = (5/63, 0, −1/9)", "equivalent_wavevectors": 2, "frequency_cm-1": 10, "speed_km_per_s": 2.1, "lifetime_ps": 110, "percent_of_heat": 2.1}, {"branch": 3, "at": "q = (0, 1/7, 0)", "equivalent_wavevectors": 2, "frequency_cm-1": 13, "speed_km_per_s": 2.4, "lifetime_ps": 98, "percent_of_heat": 1.9}, {"branch": 3, "at": "q = (2/9, 0, −1/9)", "equivalent_wavevectors": 2, "frequency_cm-1": 25, "speed_km_per_s": 3.1, "lifetime_ps": 32, "percent_of_heat": 1.5}, {"branch": 3, "at": "q = (5/63, 0, −1/9)", "equivalent_wavevectors": 2, "frequency_cm-1": 18, "speed_km_per_s": 2.8, "lifetime_ps": 41, "percent_of_heat": 1.4}, {"branch": 3, "at": "q = (5/63, 1/7, −1/9)", "equivalent_wavevectors": 4, "frequency_cm-1": 22, "speed_km_per_s": 2.4, "lifetime_ps": 32, "percent_of_heat": 1.4}, {"branch": 2, "at": "q = (5/63, 1/7, −1/9)", "equivalent_wavevectors": 4, "frequency_cm-1": 13, "speed_km_per_s": 1.7, "lifetime_ps": 54, "percent_of_heat": 1.1}], "heat_capacity_weighted_anharmonic_linewidth_percent_of_frequency": 2.3, "cubic_forces_at_classical_thermal_displacements_percent_of_harmonic": 23, "four_phonon_percent_of_heat_carrying_phonons_scattering": 18, "tunnelling_percent_of_conductivity": 7}, "ground_state": {"method": "r²SCAN", "program": "dft", "energy_above_hull_meV_per_atom": 0, "magnetic_order": "none"}, "notes_on_the_results": {"notes": ["The direction of the lowest principal value lies along b.", "The conductivity would be 26% higher without four-phonon scattering, and 1% lower in the relaxation-time approximation.", "Our own correction for the longest sound waves, which phono3py's mesh samples poorly, gives 9% of the conductivity.", "The grains' walls are taken to scatter every phonon. The conductivity in grains includes 0.17 W/(m K) of tunnelling, which was calculated again with the walls' scattering added to the modes' widths. The values by axis within one grain include tunnelling.", "Tunnelling isn't calculated again for the mean values without four-phonon scattering and with one isotope of each element, but is held at 0.17 W/(m K).", "By the fitted force constants, the lowest optical mode at Γ is 39 cm⁻¹, with 77% of its kinetic energy on Ag (44% on Ag1 and 33% on Ag2) and 17% on Pb; and the lowest mode of the waves that double the cell, at q = (1/2, 1/2, 1/2), is 29 cm⁻¹, with 69% of its kinetic energy on Ag (41% on Ag2 and 28% on Ag1) and 24% on Pb. Under 40 cm⁻¹ the fit can be off by tens of cm⁻¹, and can hide a weak instability. A mode can be low because its atoms are heavy, so these shares needn't show which atom is held most loosely.", "A separate calculation of its harmonic spectrum, by frozen waves, found no imaginary mode at its own wavevectors.", "The remaining notes are on the crystal's structure and ground state.", "Its cell's a ends 6% longer than in the measured structure from which it began, which is beyond the usual error."]}, "run_times": {"this_property": ["Drawing of randomly displaced supercells: 2 s on 4 vCPUs (AMD EPYC).", "r²SCAN single point, 66 runs: from 7 s (40 atoms, 12 k-points) to 29 s (50 atoms, 3×3×3 k-mesh) on 16 vCPUs (AMD EPYC), summing to 14 min.", "r²SCAN single point, 80 runs: from 18 s (30 atoms, 9 k-points) to 78 s (30 atoms, 18 k-points) on 4 vCPUs, summing to 42 min.", "r²SCAN DFPT permittivity and Born charges with their ground state (10 atoms, 90 k-points, further k-points of its own for the field's response): 21 s on 16 vCPUs (AMD EPYC).", "phono3py and FourPhonon, phonon Boltzmann transport with three-phonon scattering and randomly sampled four-phonon processes, after a fit of force constants to given forces (10 atoms, 882 three-phonon q-points): 5.6 min on 16 vCPUs (AMD EPYC).", "Together these used 8.1 vCPU-hours."]}}